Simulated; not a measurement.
{"formula": "PdInTaO6", "space_group": "P4_2nm", "property": "band gap under pressure", "method": {"name": "r²SCAN, from cells of slightly less and more volume with the shape and atoms relaxed, at 0 K", "program": "dft", "known_error": "In our tests of r²SCAN on nine mostly stiff crystals without moments, the gap's dE/d ln V was on average 1.0 eV from the measured one and its dE/dP 7 meV per GPa, though a soft crystal's error per GPa can be many times that."}, "notes": ["The slopes leave out spin–orbit coupling, which can change them.", "The remaining notes are on the crystal's structure and ground state.", "The gap of an oxide of Zn, Cd, In or tetravalent Sn in r²SCAN is often half the real one."], "structure": {"cell": {"a": 4.725, "c": 9.458}, "sites": [["Pd", "2a", 0, 0, 0], ["In", "2a", 0, 0, 0.3325], ["Ta", "2a", 0, 0, 0.6628], ["O", "4c", 0.182, 0.182, 0.8305], ["O", "4c", 0.2001, 0.2001, 0.1575], ["O", "4c", 0.2031, 0.2031, 0.5123]], "relaxed_in": "r²SCAN", "starting_structure": "a calculated one from the Alexandria database"}, "values": {"gap_slope_with_pressure_meV_per_GPa": 16.6, "gap_slope_with_log_volume_eV": -3.56, "least_direct_gap_slope_with_log_volume_eV": -5.63, "hydrostatic_bulk_modulus_GPa": 214}, "ground_state": {"method": "r²SCAN", "program": "dft", "energy_above_hull_meV_per_atom": 87, "band_gap_eV": 1.2, "band_gap_with_spin_orbit_eV": 1.21, "magnetic_order": "none"}, "notes_on_the_results": {"notes": ["With 2% less and more volume (steps of 0.02 in ln V), and the shape and atoms relaxed, the pressure changes by +4.50 and −4.07 GPa, which is a bulk modulus of 214 GPa. Each 1% of volume changes a by 0.40% and c by 0.20%.", "The r²SCAN gap changes by +71 meV when squeezed and by −71 meV when stretched, so dE/d ln V is −3.56 eV and dE/dP is 16.6 meV per GPa.", "The least direct gap changes by +114 meV when squeezed and by −112 meV when stretched, so its dE/d ln V is −5.63 eV and its dE/dP is 26.3 meV per GPa."]}, "run_times": {"this_property": ["r²SCAN relaxation in a fixed cell, 5 runs (18 atoms, 192 k-points): from 8 s (1 step) to 17 s (5 steps) on 16 vCPUs (AMD EPYC), summing to 64 s.", "r²SCAN single point with band energies, 3 runs (18 atoms, 75 k-points, bands at 31 k-points): 22 to 26 s each on 4 vCPUs (Intel Xeon), summing to 73 s.", "Together these used 22 vCPU-minutes."]}}